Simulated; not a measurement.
{"formula": "YScSi2O7", "space_group": "C2", "property": "Raman spectrum", "method": {"name": "harmonic modes at Γ, from force constants, Born charges and Raman tensors by perturbation theory in r²SCAN, with Placzek's formula for a powder's areas at 532 nm and 300 K, off resonance", "program": "The DFT code, with our own scripts for the modes, their symmetries and their areas", "known_error": "In our tests on 40 insulators, half of 110 measured Raman lines were met within 1.4%, and nine in ten within 7%; the line of largest area was the one that is measured strongest in 8 of 10 crystals (whose spectra we took from memory), and no efficiency was set against a measured one."}, "notes": ["Strongest means of largest area. Widths aren't calculated, and a narrow line may stand taller.", "Only a few kinds of bond are examined in naming a mode's motion, so it may also stretch others.", "Stability away from Γ wasn't calculated.", "The remaining notes are on the crystal's structure and ground state.", "The gap in r²SCAN is typically 20 to 30% too narrow, by our tests."], "caution": "Some of these results are doubtful; see the notes after them.", "structure": {"cell": {"a": 6.716, "b": 8.68, "c": 4.683, "beta": 101.65}, "sites": [["Y", "2a", 0, 0, 0], ["Sc", "2a", 0, 0.3885, 0], ["Si", "4c", 0.2197, 0.7048, 0.4138], ["O", "2b", 0, 0.7426, 0.5], ["O", "4c", 0.1169, 0.2, 0.2804], ["O", "4c", 0.2144, 0.546, 0.2268], ["O", "4c", 0.2437, 0.3515, 0.7873]], "relaxed_in": "r²SCAN", "starting_structure": "a calculated one from the Materials Project"}, "values": {"lines_allowed_by_symmetry": 30, "strongest_line_cm-1": 429, "strongest_line_percent_of_area": 12, "strongest_line_efficiency_1e-9_per_cm_per_sr": 15, "total_efficiency_1e-9_per_cm_per_sr": 120, "lines": [{"frequency_cm-1": 125, "symmetry": "B", "area_percent_of_strongest": 18, "kinetic_energy_and_motion": "Y 61%, Sc 20%, O 15%"}, {"frequency_cm-1": 164, "symmetry": "A", "area_percent_of_strongest": 50, "kinetic_energy_and_motion": "O 74%, Y 20%; bends Si₂O₇ groups"}, {"frequency_cm-1": 171, "symmetry": "B", "area_percent_of_strongest": 3, "kinetic_energy_and_motion": "O 87%; bends Si₂O₇ groups"}, {"frequency_cm-1": 196, "symmetry": "A", "area_percent_of_strongest": 24, "kinetic_energy_and_motion": "O 66%, Y 17%"}, {"frequency_cm-1": 200, "symmetry": "B", "area_percent_of_strongest": 10, "kinetic_energy_and_motion": "O 57%, Y 26%, Si 16%"}, {"frequency_cm-1": 210, "symmetry": "B", "area_percent_of_strongest": 12, "kinetic_energy_and_motion": "O 58%, Y 30%"}, {"frequency_cm-1": 253, "symmetry": "A", "area_percent_of_strongest": 8, "kinetic_energy_and_motion": "O 74%, Sc 16%; bends Si₂O₇ groups"}, {"frequency_cm-1": 293, "symmetry": "B", "area_percent_of_strongest": 13, "kinetic_energy_and_motion": "O 45%, Sc 44%"}, {"frequency_cm-1": 305, "symmetry": "A", "area_percent_of_strongest": 40, "kinetic_energy_and_motion": "O 61%, Sc 20%, Y 16%"}, {"frequency_cm-1": 307, "symmetry": "B", "area_percent_of_strongest": 15, "kinetic_energy_and_motion": "Sc 64%, O 22%"}, {"frequency_cm-1": 336, "symmetry": "A", "area_percent_of_strongest": 5, "kinetic_energy_and_motion": "O 50%, Sc 34%; stretches Sc–O"}, {"frequency_cm-1": 376, "symmetry": "A", "area_percent_of_strongest": 14, "kinetic_energy_and_motion": "O 92%; bends Si₂O₇ groups"}, {"frequency_cm-1": 379, "symmetry": "B", "area_percent_of_strongest": 45, "kinetic_energy_and_motion": "O 88%; bends Si₂O₇ groups"}, {"frequency_cm-1": 380, "symmetry": "B", "area_percent_of_strongest": 58, "kinetic_energy_and_motion": "O 81%"}, {"frequency_cm-1": 389, "symmetry": "B", "area_percent_of_strongest": 84, "kinetic_energy_and_motion": "O 81%, Si 17%; bends Si₂O₇ groups"}, {"frequency_cm-1": 429, "symmetry": "A", "area_percent_of_strongest": 100, "kinetic_energy_and_motion": "O 88%; bends Si₂O₇ groups"}, {"frequency_cm-1": 481, "symmetry": "B", "area_percent_of_strongest": 3, "kinetic_energy_and_motion": "O 59%, Si 30%; bends Si₂O₇ groups"}, {"frequency_cm-1": 485, "symmetry": "A", "area_percent_of_strongest": 7, "kinetic_energy_and_motion": "O 53%, Si 42%; bends Si₂O₇ groups"}, {"frequency_cm-1": 507, "symmetry": "A", "area_percent_of_strongest": 21, "kinetic_energy_and_motion": "O 71%, Si 25%; bends Si₂O₇ groups"}, {"frequency_cm-1": 507, "symmetry": "B", "area_percent_of_strongest": 19, "kinetic_energy_and_motion": "O 74%, Si 21%; bends Si₂O₇ groups"}, {"frequency_cm-1": 544, "symmetry": "B", "area_percent_of_strongest": 7, "kinetic_energy_and_motion": "O 68%, Si 23%; bends Si₂O₇ groups"}, {"frequency_cm-1": 572, "symmetry": "A", "area_percent_of_strongest": 7, "kinetic_energy_and_motion": "O 89%; bends Si₂O₇ groups"}, {"frequency_cm-1": 668, "symmetry": "A", "area_percent_of_strongest": 19, "kinetic_energy_and_motion": "Si 56%, O 43%; stretches Si–O symmetrically"}, {"frequency_cm-1": 847, "symmetry": "B", "area_percent_of_strongest": 2, "kinetic_energy_and_motion": "O 88%; stretches Si–O"}, {"frequency_cm-1": 885, "symmetry": "A", "area_percent_of_strongest": 12, "kinetic_energy_and_motion": "O 59%, Si 41%; stretches Si–O antisymmetrically"}, {"frequency_cm-1": 915, "symmetry": "B", "area_percent_of_strongest": 11, "kinetic_energy_and_motion": "O 58%, Si 42%; stretches Si–O antisymmetrically"}, {"frequency_cm-1": 922, "symmetry": "B", "area_percent_of_strongest": 93, "kinetic_energy_and_motion": "O 59%, Si 40%; stretches Si–O antisymmetrically"}, {"frequency_cm-1": 927, "symmetry": "A", "area_percent_of_strongest": 44, "kinetic_energy_and_motion": "O 74%, Si 26%; stretches Si–O"}, {"frequency_cm-1": 953, "symmetry": "A", "area_percent_of_strongest": 62, "kinetic_energy_and_motion": "O 68%, Si 32%; stretches Si–O"}, {"frequency_cm-1": 1065, "symmetry": "B", "area_percent_of_strongest": "<1", "kinetic_energy_and_motion": "O 87%; stretches Si–O antisymmetrically"}], "optical_modes_by_where_symmetry_allows_them": {"Raman and infrared": "14A + 16B"}, "mean_electronic_permittivity": 3.22}, "ground_state": {"method": "r²SCAN", "program": "dft", "energy_above_hull_meV_per_atom": 0, "magnetic_order": "none"}, "notes_on_the_results": {"notes": ["The line at 922 cm⁻¹ is 93% as strong as the strongest, so a small error could make them change places.", "In the vibration at 429 cm⁻¹, with the largest move of an atom taken as 0.1 Å, the first-order changes of length include 0.00 to +0.05 Å for Si–O (1.62 to 1.64 Å long, and changing most at 1.64), −0.07 to +0.05 Å for Sc–O (2.11 to 2.15 Å long, and changing most at 2.11) and −0.09 to +0.07 Å for Y–O (2.22 to 2.41 Å long, and changing most at 2.41).", "For the three strongest lines, the sites with at least 15% of the kinetic energy are: O3 (37%), O4 (26%) and O2 (16%) in the A line at 429 cm⁻¹; Si (40%), O3 (33%) and O4 (26%) in the B line at 922 cm⁻¹; O3 (53%), O4 (18%) and Si (17%) in the B line at 389 cm⁻¹. An element's sites are numbered in the structure's order.", "Polar modes are given at their transverse frequencies, with only the Raman area that is scattered within about 15 cm⁻¹ of those. Their longitudinal and oblique waves scatter at other frequencies, up to 1128 cm⁻¹, and are left out of the lines, the total and the shares."]}, "run_times": {"this_property": ["r²SCAN DFPT Γ-point phonons, permittivity and Born charges with their ground state (11 atoms, 75 k-points, further k-points of its own for the field's response): 19 s on 16 vCPUs (AMD EPYC).", "r²SCAN DFPT Raman tensors and χ⁽²⁾ with their ground state (11 atoms, 36 k-points, 80-point k-mesh for the density and further k-points of its own for the field's response): 19 s on 16 vCPUs (AMD EPYC).", "Together these used 10 vCPU-minutes."]}}